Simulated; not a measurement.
{"formula": "KBr", "space_group": "Fm-3m", "property": "the electronic and static permittivities, Born charges and optical vibrations at Γ", "method": {"name": "the dielectric response, starting from the crystal as relaxed in r²SCAN+rVV10", "program": "our DFT code", "run_in": "r²SCAN+rVV10", "as_run": ["Our DFT code calculated the response to a field by perturbation theory in r²SCAN, and the vibrations at Γ from displacements in r²SCAN+rVV10, for the relaxed crystal."], "by_quantity": ["birefringence: r²SCAN, of the electrons alone, at long wavelengths; in size", "electronic permittivity: r²SCAN", "refractive index: r²SCAN, of the electrons alone, at long wavelengths"], "in_general": "Perturbation theory gives the electronic permittivity and, except in most magnets, the Born charges. Where it can't take the ground state's functional, another stands in. Harmonic vibrations give the ions' part. Against measurements, r²SCAN's electronic permittivity was typically 5% off (HSE06's 2%), at worst 31% high or 66% low, and the top frequency 3%. Across 120 crystals, r²SCAN's static permittivity was typically 4% off below 20, and 21% above. Our DFT code gives the electrons' response and force constants. A repeat uses VASP. Our own scripts take slopes where runs give only forces or Berry phases, impose symmetry and sum rules, find the modes, and apply Gonze and Lee's formulas."}, "notes": ["Our DFT code calculated the response to a field by perturbation theory in r²SCAN, and the vibrations at Γ from displacements in r²SCAN+rVV10, for the relaxed crystal."], "structure": {"cell": {"a": 6.54}, "sites": [["K", "4a", 0, 0, 0], ["Br", "4b", 0.5, 0.5, 0.5]], "relaxed_in": "r²SCAN+rVV10", "starting_structure": "a measured one from the Crystallography Open Database"}, "values": {"electronic_permittivity": "2.48 (in r²SCAN)", "static_permittivity": 4.6, "refractive_index": "1.575 (in r²SCAN)", "birefringence": "0 (in r²SCAN)", "lowest_optical_vibration_at_Γ_in_cm⁻¹": 125, "highest_vibration_at_Γ_without_the_longitudinal_shift_in_cm⁻¹": 125, "highest_vibration_at_Γ_with_the_longitudinal_shift_in_cm⁻¹": 169}, "notes_on_the_results": {"notes": ["Electronic permittivity ε∞, with the ions held: 2.48. Well below the gap and above the vibrations, the mean gives a refractive index of 1.575.", "Born charges in e, as means over directions: K +1.10, Br −1.10.", "Static permittivity, with the ions free and the cell held: 4.56. The ions' part comes from the vibration at 125 cm⁻¹, whose kinetic energy is 67% K and 33% Br.", "Optical vibrations at Γ, without the longitudinal shift, in cm⁻¹: 125* (×3). Those marked * are infrared-active. With the field that a long polar wave brings, the highest frequency in any direction is 169 cm⁻¹."]}, "run_times": {"this_calculation": ["Our DFT code, r²SCAN+rVV10 finite-difference Γ-point phonons with their ground state (2 atoms, 5×5×5 k-mesh): 29 s on 4 vCPUs (Intel Xeon).", "Our DFT code, r²SCAN DFPT permittivity and Born charges with their ground state (2 atoms, 5×5×5 k-mesh, 6×6×6 k-mesh for the field's response in a reduced basis): 12 s on 4 vCPUs (Intel Xeon).", "Together these used 2.7 vCPU-minutes."]}}